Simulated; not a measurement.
{"formula": "Sr8AgZn2", "space_group": "Cm", "property": "electric field gradients and quadrupole couplings", "method": {"name": "r²SCAN", "program": "dft", "known_error": "These runs use the DFT code's usual PAW data, as the ground state did."}, "notes": ["The gradients are for atoms at rest. Vzz is the tensor's principal value of largest size. A coupling is the size of eQVzz/h, for the isotope's tabulated quadrupole moment Q (Stone, IAEA, INDC(NDS)-0833, 2021). A site's number counts its element's sites in the structure's order.", "The gradients are those of the magnetic state, whose order, uneven filling of the orbitals or slight distortion can give a site a gradient or an asymmetry that the structure's symmetry forbids. Where it makes a site's atoms differ, the largest is given. An NQR line leaves out the hyperfine field of that order, which would split it.", "The remaining notes are on the crystal's structure and ground state.", "r²SCAN can give a metal moments that are too large, or that the real one lacks, and can choose the wrong order."], "caution": "Some of these results are doubtful; see the notes after them.", "values": {"sites": {"Sr1": {"Vzz_1e21_V_per_m2": 0.77, "asymmetry": 0.05, "isotope": "87Sr", "quadrupole_coupling_size_MHz": 5.7, "highest_NQR_line_MHz": 0.949}, "Sr2": {"Vzz_1e21_V_per_m2": 2.98, "asymmetry": 0.95, "isotope": "87Sr", "quadrupole_coupling_size_MHz": 21.9, "highest_NQR_line_MHz": 3.37}, "Sr3": {"Vzz_1e21_V_per_m2": -3.51, "asymmetry": 0.32, "isotope": "87Sr", "quadrupole_coupling_size_MHz": 25.9, "highest_NQR_line_MHz": 4.28}, "Sr4": {"Vzz_1e21_V_per_m2": 2.31, "asymmetry": 0.8, "isotope": "87Sr", "quadrupole_coupling_size_MHz": 17.1, "highest_NQR_line_MHz": 2.69}, "Sr5": {"Vzz_1e21_V_per_m2": 3.94, "asymmetry": 0.91, "isotope": "87Sr", "quadrupole_coupling_size_MHz": 29.1, "highest_NQR_line_MHz": 4.5}, "Ag": {"Vzz_1e21_V_per_m2": -4.64, "asymmetry": 0.84}, "Zn": {"Vzz_1e21_V_per_m2": -1.91, "asymmetry": 0.15, "Vzz_axis": "at 88° to its shortest bond (to Sr)", "isotope": "67Zn", "quadrupole_coupling_size_MHz": 5.64, "highest_NQR_line_MHz": 1.68}}}, "structure": {"cell": {"a": 9.843, "b": 14.219, "c": 7.158, "beta": 108.8}, "sites": [["Sr", "2a", 0, 0, 0], ["Sr", "2a", 0.2801, 0, 0.6159], ["Sr", "4b", 0.1373, 0.295, 0.798], ["Sr", "4b", 0.3483, 0.3679, 0.4054], ["Sr", "4b", 0.4315, 0.1347, 0.1869], ["Ag", "2a", 0.6455, 0, 0.0251], ["Zn", "4b", 0.1448, 0.1844, 0.3147]], "relaxed_in": "r²SCAN", "starting_structure": "a calculated one from the Alexandria database"}, "ground_state": {"method": "r²SCAN", "program": "dft", "energy_above_hull_meV_per_atom": null, "magnetic_order": "ferromagnetic", "kind_of_order_is_decided_in_this_method": false}, "notes_on_the_results": {"notes": ["At Sr1, Sr2, Sr3, Sr4, Sr5 and Ag, a coarser mesh of k-points may change the gradient by up to a quarter, or by 0.04 × 10²¹ V/m² where it is small.", "Where the asymmetry is near 1, Vzz's sign and axis say little.", "The remaining notes are on the crystal's structure and ground state.", "The magnetic order is undecided, since no order with opposed spins was tried.", "We don't give the energy above the hull, which is in doubt."]}, "run_times": {"this_property": ["r²SCAN single point with electric field gradients (11 atoms, 480 k-points, spin-polarised): 8.2 min on 16 vCPUs (Intel Xeon).", "r²SCAN single point with electric field gradients on a coarser k-mesh as a check (11 atoms, 200 k-points, spin-polarised): 4.3 min on 16 vCPUs (Intel Xeon).", "Together these used 3.3 vCPU-hours."]}}